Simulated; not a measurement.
{"formula": "NiCuGaAl", "space_group": "F-43m", "property": "plasma frequency and Fermi velocity", "method": {"name": "r²SCAN", "program": "The DFT code and BoltzTraP2 26.3.1", "known_error": "In our tests on 28 metals, its plasma frequencies missed the measured ones by 13% in the median and were mostly too high, most of all in the magnets Fe and FeSn, at 1.7 and 2.6 times the measured."}, "notes": ["BoltzTraP2 interpolated the bands from 328 irreducible k-points. The sums over the Fermi surface are at 300 K, without spin–orbit coupling. The plasma frequency is Drude's, unscreened. All electrons are taken to have one mean free path λ, which isn't calculated. Correlations that make electrons heavier are left out."], "structure": {"cell": {"a": 5.82}, "sites": [["Ni", "4a", 0, 0, 0], ["Cu", "4b", 0.5, 0.5, 0.5], ["Ga", "4c", 0.25, 0.25, 0.25], ["Al", "4d", 0.75, 0.75, 0.75]], "relaxed_in": "r²SCAN", "starting_structure": "a calculated one from the Alexandria database"}, "values": {"plasma_frequency_eV": 7.47, "rms_fermi_velocity_1e5_m_per_s": 10.9, "resistivity_times_mean_free_path_1e-16_ohm_m2": 9.6}, "ground_state": {"method": "r²SCAN", "program": "dft", "energy_above_hull_meV_per_atom": 82, "magnetic_order": "none"}, "notes_on_the_results": {"notes": ["On their own k-mesh, these sums have 0.22 states per eV and atom at the Fermi level."]}, "run_times": {"this_property": ["r²SCAN single point with band energies, 5 runs (4 atoms, 1,024 k-points): from 6 s (bands at 56 k-points) to 13 s (bands at 320 k-points) on 4 vCPUs (AMD EPYC), summing to 50 s.", "BoltzTraP2, band interpolation and Boltzmann transport, 3 runs (4 atoms, 3 bands): from 6 s (145 irreducible k-points) to 10 s (328 irreducible k-points) on 4 vCPUs (AMD EPYC), summing to 23 s.", "Together these used 4.9 vCPU-minutes."]}}